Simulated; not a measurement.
{"formula": "BaMg2Se3", "space_group": "Immm", "property": "Seebeck coefficient against doping and temperature", "of": {"carriers": "electrons"}, "method": {"name": "Boltzmann equation at a constant relaxation time, on r²SCAN's bands with spin–orbit coupling and without rVV10", "program": "The DFT code and BoltzTraP2 26.3.1", "known_error": "In our only tests with gaps over 1 eV in r²SCAN, on three oxides and TiCoSb, whose gaps reach 2.2 eV, it fell short of all 14 measured coefficients, typically by a third."}, "notes": ["BoltzTraP2 interpolated the bands from 166 k-points that symmetry leaves distinct, and misses further points near the edges by about 1 meV.", "Each mass is that of one parabolic band with as many electrons and the same conductivity or Seebeck coefficient.", "The values without an axis are for grains of all orientations side by side.", "While one sign of carrier conducts, the coefficient depends on how the relaxation time changes with energy, and not on its length. The second set of values has scattering in proportion to the density of states, which in doped crystals missed measurements by more, nearly always falling short, and sometimes had the wrong sign.", "Doping only moves the Fermi level in the static crystal's bands, which is crude at 10²¹ per cm³. Phonon drag and polarons are left out, and whether the crystal can be so doped or so heated isn't calculated.", "The remaining notes are on the crystal's structure and ground state.", "The gap in r²SCAN+rVV10 is typically 20 to 30% too narrow, by our tests."], "caution": "Some of these results are doubtful; see the notes after them.", "structure": {"cell": {"a": 4.222, "b": 5.46, "c": 13.593}, "sites": [["Ba", "2a", 0, 0, 0], ["Mg", "4i", 0, 0, 0.31], ["Se", "2c", 0.5, 0.5, 0], ["Se", "4j", 0.5, 0, 0.1963]], "relaxed_in": "r²SCAN+rVV10", "starting_structure": "a calculated one from the Alexandria database"}, "values": {"net_doping_per_cm3": [1e+18, 1e+19, 1e+20, 1e+21], "seebeck_coefficient_microvolt_per_K": {"300 K": [-387, -198, -62, null], "600 K": [-478, -284, -114, null], "900 K": [-534, -337, -157, null]}, "seebeck_coefficient_with_scattering_by_density_of_states_microvolt_per_K": {"300 K": [-337, -155, -36, null], "600 K": [-426, -234, -74, null], "900 K": [-478, -282, -106, null]}, "seebeck_coefficient_by_axis_microvolt_per_K": {"a": {"300 K": [-388, -200, -63, null], "600 K": [-481, -286, -118, null], "900 K": [-539, -342, -163, null]}, "b": {"300 K": [-386, -198, -61, null], "600 K": [-477, -282, -113, null], "900 K": [-531, -335, -154, null]}, "c": {"300 K": [-386, -197, -60, null], "600 K": [-476, -281, -111, null], "900 K": [-529, -333, -151, null]}}, "conductivity_over_relaxation_time_1e18_per_ohm_m_s": {"300 K": [0.064, 0.63, 5.9, null], "600 K": [0.061, 0.6, 5.7, null], "900 K": [0.058, 0.58, 5.5, null]}, "conductivity_over_relaxation_time_by_axis_1e18_per_ohm_m_s": {"a": {"300 K": [0.077, 0.77, 7.3, null], "600 K": [0.075, 0.75, 7.2, null], "900 K": [0.073, 0.72, 7.0, null]}, "b": {"300 K": [0.047, 0.47, 4.3, null], "600 K": [0.045, 0.44, 4.1, null], "900 K": [0.042, 0.42, 3.9, null]}, "c": {"300 K": [0.067, 0.66, 6.0, null], "600 K": [0.063, 0.62, 5.8, null], "900 K": [0.059, 0.58, 5.5, null]}}, "fermi_level_above_the_conduction_band_bottom_eV": {"300 K": [-0.05, 0.02, 0.17, null], "600 K": [-0.16, -0.03, 0.15, null], "900 K": [-0.29, -0.1, 0.13, null]}, "conductivity_mass_in_electron_masses": {"300 K": [0.44, 0.45, 0.48, null], "600 K": [0.46, 0.47, 0.5, null], "900 K": [0.49, 0.49, 0.52, null]}, "seebeck_mass_in_electron_masses": {"300 K": [0.44, 0.44, 0.45, null], "600 K": [0.45, 0.45, 0.46, null], "900 K": [0.46, 0.46, 0.47, null]}, "highest_power_factor_over_relaxation_time_1e10_W_per_m_K2_s": {"300 K": 2.8, "600 K": 7.6, "900 K": 14}, "doping_at_that_power_factor_per_cm3": {"300 K": 3e+19, "600 K": 7e+19, "900 K": 7e+20}, "seebeck_coefficient_at_that_power_factor_microvolt_per_K": {"300 K": -133, "600 K": -133, "900 K": -70}, "with_a_coefficient_of_at_least_100_microvolt_per_K": {"highest_power_factor_over_relaxation_time_1e10_W_per_m_K2_s": {"900 K": 14}, "doping_at_that_power_factor_per_cm3": {"900 K": 1e+20}, "seebeck_coefficient_at_that_power_factor_microvolt_per_K": {"900 K": -132}}, "gap_of_these_bands_eV": 1.98}, "ground_state": {"method": "r²SCAN+rVV10", "program": "dft", "energy_above_hull_meV_per_atom": 34, "magnetic_order": "none"}, "notes_on_the_results": {"notes": ["The bands have a gap of 1.98 eV, against a gap of 2.02 eV without spin–orbit coupling.", "Within 0.3 eV of their bottom, the conduction bands have minima at the zone-boundary point k = (0, 0, 1) (one valley). Here k is in the reciprocal axes of the conventional cell. Valleys with a barrier of under 15 meV between them count as one.", "A null Seebeck coefficient at one doping is where the Fermi level would lie over 0.5 eV beyond the gap, which wasn't calculated.", "The highest power factor is sought among the dopings of 10¹⁷ to 10²¹ per cm³ that give the coefficient the carriers' own sign, and leave the Fermi level within 0.5 eV of the gap. At 900 K it is still rising at one of those limits. At 900 K its coefficient is under 100 μV/K in size, so the carriers' own conduction of heat would leave a poor thermoelectric."]}, "run_times": {"this_property": ["r²SCAN single point, 2 runs (6 atoms): 9 s (72 k-points) and 12 s (240 k-points) on 4 vCPUs (AMD EPYC).", "r²SCAN single point with band energies, 2 runs (6 atoms, 72 k-points): 6 s (bands at 8 k-points) and 18 s (bands at 78 k-points) on 4 vCPUs (AMD EPYC).", "r²SCAN+SOC single point with band energies, 3 runs (6 atoms, 72 k-points): from 10 s (bands at 48 k-points) to 17 s (bands at 100 k-points) on 16 vCPUs (AMD EPYC), summing to 37 s.", "BoltzTraP2, band interpolation and Boltzmann transport (6 atoms, 6 bands, 166 irreducible k-points): 5 s on 4 vCPUs (AMD EPYC).", "BoltzTraP2, band interpolation and search for valleys (6 atoms, 6 bands, 166 irreducible k-points): 3 s on 4 vCPUs (AMD EPYC).", "Together these used 13 vCPU-minutes."]}}